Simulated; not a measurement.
{"formula": "Cs2Ga2TeS3", "space_group": "Cm", "property": "relaxed structure and formation energy", "method": {"name": "r²SCAN+rVV10", "program": "dft"}, "notes": ["The values with spin–orbit coupling rest on a further run, with no atom moved. All the others leave it out.", "The hull is built from a list of measured and predicted phases of these elements, in the same method. Most of those were relaxed by a learned potential and then loosely by DFT, which in a few left the potential's cell as it was.", "A label such as Ga1 counts that element's sites, in the structure's order.", "The formation energy is relative to bcc Cs, α-Ga, trigonal Te and orthorhombic S₈.", "Our list of phases has no other structure of this formula, so none was compared.", "The gap in r²SCAN+rVV10 is typically 20 to 30% too narrow, by our tests.", "With spin–orbit coupling a gap in r²SCAN+rVV10 is usually too narrow, so it needn't be nearer the real one than the gap without."], "values": {"formation_energy_eV_per_atom": -1.149, "energy_above_hull_meV_per_atom": 37, "cohesive_energy_eV_per_atom": 3.57, "band_gap_eV": 2.78, "gap_is_direct": false, "least_direct_gap_eV": 3.04, "density_g_per_cm3": 3.97, "volume_Å3_per_atom": 32.87, "magnetic_order": "none", "formation_energy_with_spin_orbit_eV_per_atom": -1.147, "band_gap_with_spin_orbit_eV": 2.64, "least_direct_gap_with_spin_orbit_eV": 2.95, "dimensions_of_bonding": 3, "is_polar": true, "nearest_neighbours_Å": {"Ga–S": 2.27, "Ga–Te": 2.61, "Cs–S": 3.44}, "neighbours": {"Cs": "6 S at 3.44 to 4.01 Å, 3 Te (1 at 3.83, 1 at 4.21 and 1 at 4.45 Å) and 4 Ga at 3.89 to 4.45 Å", "Ga1": "3 S (1 at 2.27 and 2 at 2.29 Å) and 1 Te at 2.61 Å [GaS₃Te tetrahedron, angles 99 to 115°]", "Ga2": "3 S (1 at 2.29 and 2 at 2.30 Å) and 1 Te at 2.63 Å [GaS₃Te tetrahedron, angles 99 to 116°]", "Te": "2 Ga at 2.61 and 2.63 Å (73° apart) and 6 Cs (2 at 3.83, 2 at 4.21 and 2 at 4.45 Å)", "S1": "2 Ga at 2.27 and 2.29 Å (87° apart) and 4 Cs (2 at 3.76 and 2 at 4.01 Å)", "S2": "2 Ga at 2.29 and 2.30 Å (81° apart) and 4 Cs at 3.44 to 3.76 Å"}, "shortest_distances_of_other_pairs_Å": {"Ga–Ga": 2.97}, "lowest_mixture_of_other_formulas": [{"formula": "CsGaS2", "space_group": "C2/c", "share_of_atoms": 0.75, "formation_energy_eV_per_atom": -1.284, "structure_is_from": "OQMD"}, {"formula": "CsGaTe2", "space_group": "C2/c", "share_of_atoms": 0.25, "formation_energy_eV_per_atom": -0.895, "structure_is_from": "the Materials Project"}], "energy_above_that_mixture_meV_per_atom": 37}, "structure": {"cell": {"a": 8.707, "b": 11.965, "c": 6.106, "beta": 124.24}, "sites": [["Cs", "4b", 0, 0.1956, 0], ["Ga", "2a", 0.4966, 0, 0.7075], ["Ga", "2a", 0.5035, 0, 0.2259], ["Te", "2a", 0.208, 0, 0.7352], ["S", "2a", 0.7298, 0, 0.1444], ["S", "4b", 0.0115, 0.3543, 0.4779]], "relaxed_in": "r²SCAN+rVV10", "before_relaxation": {"source": "a calculated one from the Open Quantum Materials Database", "space_group": "P1", "cell": {"a": 6.157, "b": 7.381, "c": 7.519, "alpha": 116.03, "beta": 103.91, "gamma": 100.71}, "sites": [["Cs", "1a", 0, 0, 0], ["Cs", "1a", 0.4693, 0.3341, 0.7666], ["Ga", "1a", 0.0262, 0.6811, 0.3965], ["Ga", "1a", 0.5134, 0.6882, 0.391], ["Te", "1a", 0.6722, 0.3631, 0.3264], ["S", "1a", 0.1677, 0.6067, 0.123], ["S", "1a", 0.3767, 0.7842, 0.6696], ["S", "1a", 0.8519, 0.9416, 0.4563]]}}, "notes_on_the_results": {"notes": ["DFT reaches this structure both by itself and after a learned potential has taken the relaxation's first steps. No distortion of lower symmetry was looked for, except any that an order of spins or orbitals brings, so the crystal may be unstable against one.", "The crystal's relaxation began in space group P1 with 8 atoms in the primitive cell, and ended within 0.03 Å of the higher symmetry of space group Cm.", "Through its 1 Te and 3 S, each Ga shares edges with 2 Ga. That count leaves out Cs.", "No moments survive from a start with parallel spins.", "The band gap is indirect, from Γ to a point near k = (0.5, 0.98, −0.34). The least direct gap lies at a point near k = (0.34, 0.99, −0.29). Here k is in the reciprocal axes of the conventional cell."], "on_the_method": {"known_error": "On compounds with a large volume per atom in our tests, it missed measured formation enthalpies by 0.06 eV per atom and volumes by 1.7% on average. Its competing phases and elements may have used any of our builds. Put on one zero, their energies agreed within 0.13 meV per atom in nine of ten, but about one magnetic run in fifty ended in another state."}}, "run_times": {"relaxation_and_ground_state": ["The learned potential PET-MAD, first guess at the structure, which DFT may not use (8 atoms): 12 s on 4 vCPUs (AMD EPYC).", "r²SCAN+rVV10 single point, 3 runs (8 atoms, 36 k-points): from 11 s to 21 s (spin-polarised) on 4 vCPUs (Intel Xeon), summing to 51 s.", "r²SCAN+rVV10 relaxation, 7 runs (8 atoms): from 6 s (36 k-points, 2 steps) to 29 s (150 k-points, 5 steps) on 16 vCPUs, summing to 1.7 min.", "r²SCAN+rVV10 single point with band energies, 2 runs (8 atoms, 36 k-points): 5 s (bands at 66 k-points) and 7 s (bands at 161 k-points) on 16 vCPUs (AMD EPYC).", "r²SCAN+rVV10 single point with band energies (8 atoms, 36 k-points, bands at 15 k-points): 13 s on 4 vCPUs (Intel Xeon).", "r²SCAN+rVV10+SOC single point with band energies, 2 runs (8 atoms, 36 k-points): 12 s (with a search for the band edges over many further k-points) and 14 s (bands at 16 k-points) on 16 vCPUs (Intel Xeon).", "Together these used 43 vCPU-minutes."]}}